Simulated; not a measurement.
{"formula": "Tl2CaGeCl6", "space_group": "R-3", "property": "relaxed structure and formation energy", "method": {"name": "r²SCAN+rVV10", "program": "our DFT code"}, "notes": ["A learned potential took the relaxation's first steps, and DFT finished it. No distortion of lower symmetry was looked for, except any that an order of spins or orbitals brings, so the crystal may be unstable against one.", "The values with spin–orbit coupling rest on a further run, with no atom moved. All the others leave it out. In our tests on six compounds, our DFT code and VASP differed by 0.01 eV per atom on average in the coupling's effect on the formation energy.", "The hull is built from a list of measured and predicted phases of these elements, in the same method. Most of those were relaxed by a learned potential and then loosely by DFT, which in a few left the potential's cell as it was.", "Without spin–orbit coupling, which lowers free atoms of Tl, Pb, Bi and Po, the cohesive energy is too high.", "The formation energy is relative to hcp Tl, fcc Ca, diamond Ge and Cl₂ molecules.", "Our list of phases has no other structure of this formula, so none was compared.", "Without spin–orbit coupling, the gap in r²SCAN+rVV10 of a halide of Tl or Pb is typically about 10% too narrow.", "With spin–orbit coupling a gap in r²SCAN+rVV10 is usually too narrow, so it needn't be nearer the real one than the gap without."], "caution": "Some of these results are doubtful; see the notes after them.", "structure": {"cell": {"a": 7.47, "c": 17.494}, "sites": [["Tl", "6c", 0, 0, 0.2605], ["Ca", "3a", 0, 0, 0], ["Ge", "3b", 0, 0, 0.5], ["Cl", "18f", 0.007, 0.4267, 0.2507]], "relaxed_in": "r²SCAN+rVV10", "before_relaxation": {"source": "a calculated one from the Alexandria database", "space_group": "R3", "cell": {"a": 7.524, "c": 18.464}, "sites": [["Tl", "3a", 0, 0, 0], ["Tl", "3a", 0, 0, 0.4977], ["Ca", "3a", 0, 0, 0.7257], ["Ge", "3a", 0, 0, 0.2254], ["Cl", "9b", 0.0964, 0.3377, 0.3028], ["Cl", "9b", 0.1005, 0.7548, 0.8042]]}}, "values": {"formation_energy_eV_per_atom": -1.592, "energy_above_hull_meV_per_atom": 53, "cohesive_energy_eV_per_atom": 3.48, "band_gap_eV": 3.76, "gap_is_direct": true, "least_direct_gap_eV": 3.76, "density_g_per_cm3": 4.33, "volume_Å3_per_atom": 28.18, "magnetic_order": "none", "formation_energy_with_spin_orbit_eV_per_atom": -1.554, "band_gap_with_spin_orbit_eV": 3.55, "least_direct_gap_with_spin_orbit_eV": 3.55, "dimensions_of_bonding": 3, "is_polar": false, "nearest_neighbours_Å": {"Ge–Cl": 2.64, "Ca–Cl": 2.7, "Tl–Cl": 3.17}, "neighbours": {"Tl": "6 Cl (3 at 3.17 and 3 at 3.49 Å) [3 more Cl at 3.85 Å]", "Ca": "6 Cl at 2.70 Å [CaCl₆ octahedron, angles 86 to 94°]", "Ge": "6 Cl at 2.64 Å [GeCl₆ octahedron]", "Cl": "1 Ge at 2.64 Å, 1 Ca at 2.70 Å and 2 Tl at 3.17 and 3.49 Å"}, "lowest_mixture_of_other_formulas": [{"formula": "TlCaCl3", "space_group": "Cmcm", "share_of_atoms": 0.5, "formation_energy_eV_per_atom": -2.191, "structure_is_from": "the Materials Project"}, {"formula": "TlGeCl3", "space_group": "P2_1/m", "share_of_atoms": 0.5, "formation_energy_eV_per_atom": -1.101, "structure_is_from": "Alexandria"}], "energy_above_that_mixture_meV_per_atom": 53}, "notes_on_the_results": {"notes": ["The crystal's relaxation moved far from the starting structure.", "The crystal's relaxation began in space group R3 with 10 atoms in the primitive cell, and ended within 0.03 Å of the higher symmetry of space group R-3.", "Through its 6 Cl, Tl shares a face with 1 Ge, edges with 3 Tl and 3 Ca, and corners with 3 Ge. Through its 6 Cl, Ca shares edges with 6 Tl, and corners with 6 Ge. Through its 6 Cl, Ge shares faces with 2 Tl, and corners with 6 Tl and 6 Ca.", "No moments survive from a start with parallel spins.", "The band gap is direct, at the zone-boundary point k = (0, 0, 1.5). Here k is in the reciprocal axes of the conventional cell."], "on_the_method": {"known_error": "On compounds with a large volume per atom in our tests, it missed measured formation enthalpies by 0.06 eV per atom and volumes by 1.7% on average. Its competing phases and elements may have used any of our builds. Put on one zero, their energies agreed within 0.13 meV per atom in nine of ten, but about one magnetic run in fifty ended in another state."}}, "run_times": {"relaxation_and_ground_state": ["The learned potential PET-MAD, first guess at the structure, which DFT may not use (10 atoms): 15 s on 4 vCPUs (AMD EPYC).", "Our DFT code, r²SCAN+rVV10 single point, 2 runs (10 atoms, 3×3×3 k-mesh): 10 s and 16 s (spin-polarised) on 4 vCPUs (Intel Xeon).", "Our DFT code, r²SCAN+rVV10 relaxation (10 atoms, 3×3×3 k-mesh, 9 steps): 31 s on 4 vCPUs (Intel Xeon).", "Our DFT code, r²SCAN+rVV10 relaxation, 2 runs (10 atoms): 7 s (50 k-points, 3 steps) and 12 s (5×5×5 k-mesh, 2 steps) on 16 vCPUs (Intel Xeon).", "Our DFT code, r²SCAN+rVV10 single point with band energies, 2 runs (10 atoms, 50 k-points): 13 s (bands at 3 k-points) and 29 s (bands at 41 k-points) on 4 vCPUs (Intel Xeon).", "Our DFT code, r²SCAN+rVV10+SOC single point with band energies, 2 runs (10 atoms, 3×3×3 k-mesh): 8 s (bands at 6 k-points) and 10 s (with a search for the band edges over many further k-points) on 16 vCPUs (Intel Xeon).", "Together these used 17 vCPU-minutes."]}}